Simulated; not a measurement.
{"formula": "MgCd7O8", "space_group": "P3m1", "property": "point defect", "of": {"defect": "Al on Mg's site"}, "method": {"name": "r²SCAN supercell at one k-point, searched from several starting structures in PBEsol, corrected for its size, and set against HSE06's band edges", "program": "VASP 6.6.1, with our DFT code for the band edges and the permittivity, and pydefect 0.10.1 for the correction"}, "notes": ["Only the nearest neighbours are listed, so longer bonds may be left out.", "The remaining notes are on the crystal's structure and ground state.", "The gap of an oxide of Zn, Cd, In or tetravalent Sn in r²SCAN is often half the real one."], "caution": "Some of these results are doubtful; see the notes after them.", "values": {"host_band_gap_eV": 1.46, "stable_charges": [1, 0], "transition_levels": [{"charges": "+1/0", "above_valence_band_eV": 1.44, "below_conduction_band_eV": 0.02, "kind": "shallow donor"}], "formation_energy_with_fermi_level_at_valence_band_top_eV": {"+1": -2.36, "0": -0.92}, "formation_energy_with_fermi_level_in_mid_gap_eV": -1.63, "growth_for_these_energies": {"favours_the_defect": "most", "chemical_potentials_from_elements_at_0_K_eV": {"Al": -4.65, "Mg": -3.43}, "in_equilibrium_with": ["the phases into which the crystal would decompose, in its place", "elemental Cd", "solid CdO from the Materials Project", "solid MgO from the Materials Project", "solid MgAl₂O₄ from the Materials Project"]}}, "structure": {"cell": {"a": 7.184, "c": 5.597}, "sites": [["Mg", "1a", 0, 0, 0], ["Cd", "1b", "1/3", "2/3", 0.4919], ["Cd", "3d", 0.5026, 0.4974, 0.9916], ["Cd", "3d", 0.8376, 0.1624, 0.498], ["O", "1a", 0, 0, 0.3512], ["O", "1b", "1/3", "2/3", 0.8873], ["O", "3d", 0.5019, 0.4981, 0.3877], ["O", "3d", 0.8464, 0.1536, 0.8947]], "relaxed_in": "r²SCAN", "starting_structure": "a calculated one, made by putting other elements into a structure from the Materials Project or the Crystallography Open Database and relaxing it with the learned potential PET-OMat"}, "ground_state": {"method": "r²SCAN", "program": "our DFT code", "energy_above_hull_meV_per_atom": 89, "magnetic_order": "none"}, "notes_on_the_results": {"notes": ["Its formation energy is below zero at every Fermi level, so either the crystal takes up this defect in bulk, or a competing phase that would limit it isn't listed.", "Charges from +1 to −1 were calculated, in a supercell of 96 atoms whose images lie 11.2 Å apart. There, at one mean-value k-point, away from Γ, VASP relaxed ten defect structures with PBEsol, and then, with r²SCAN, the best at each charge that the defect held. A relaxation stops, often at its first step in the second functional, once it is predicted to gain under 4 meV more in the first or 8 meV in the second, and that gain is counted. One that runs out of steps may have up to 50 meV left. The size correction (after Kumagai and Oba) uses a static permittivity of 9.7 to 11.0 by axis, from our DFT code's perturbation theory with r²SCAN. That functional gives this crystal a direct gap of only 0.51 eV, so the permittivity is a rough one, from a coarse k-mesh that avoids the points of high symmetry.", "Aligned by the mean electrostatic potential, HSE06's valence-band top lies 0.67 eV below r²SCAN's, and its conduction-band bottom 0.30 eV above r²SCAN's, whose gap is 0.49 eV with the supercell's settings. Unless it is said below, a deep level stays put while those edges move, so its depth changes by that edge's shift.", "The level (+1/0) is shallow: no deeper state of its electron was found by a search that began in PBEsol, and a hydrogen-like model with a calculated band mass of 0.15 free-electron masses binds it by roughly 0.02 eV.", "At a charge of +1, it has 4 O at 1.80 Å, where Mg had 4 O at 1.97 to 2.00 Å.", "These energies put the crystal 89 meV per atom above its competing phases of other formulas, so it is taken as level with them, which narrows the chemical potentials' range or fixes them.", "At a charge of −1 the extra electrons spread widely from each of the search's usual starting structures that settled in PBEsol, whose conduction band lies too low. So four distorted starting structures were relaxed again at a k-point where that band lies 0.93 eV higher. None gave a settled structure with those electrons localised in the gap. A DX centre isn't ruled out.", "O₂ is taken as no richer than at 1000 K and 1 bar, and all else is at 0 K. No growth is in equilibrium with so unstable a crystal. Its own atoms' chemical potentials are on average 0.09 eV higher than those that are used, and one element's may be many times that, which would shift the formation energies, but not the levels."], "on_the_method": {"known_error": "Twenty donors' levels were 0.15 eV from measured ones on average, but the seven deeper than 0.1 eV were 0.4 off and the worst 1.4; formation energies were 0.5 eV off for Schottky and Frenkel pairs, nearly all in halides, and a like calculation of neutral oxygen vacancies was 0.8 eV off."}}, "run_times": {"this_property": ["Our DFT code, r²SCAN single point (16 atoms, 48 k-points): 10 s on 4 vCPUs (Intel Xeon).", "Our DFT code, HSE06 single point (16 atoms, 80 k-points): 66 s on 16 vCPUs (AMD EPYC).", "Our DFT code, r²SCAN single point with band energies (16 atoms, 96 k-points, bands at 4 k-points): 20 s on 4 vCPUs (AMD EPYC).", "Our DFT code, r²SCAN DFPT permittivity and Born charges with their ground state (16 atoms, 36 k-points): 3.5 min on 16 vCPUs (AMD EPYC).", "Our DFT code, r²SCAN DFPT Γ-point phonons with their ground state (16 atoms, 36 k-points): 27 min on 16 vCPUs (AMD EPYC).", "pydefect, finite-size charge corrections, 9 runs: 2 to 3 s each on 4 vCPUs (AMD EPYC), summing to 26 s.", "Its runs, timed or not, include those on the perfect crystal, and any on an element, but not those behind its hull of competing phases."]}}